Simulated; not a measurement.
{"material": "amorphous Ta₆₇Bi₁₇Si₁₆ oxide", "nominal_atomic_percent": {"Bi": 5.23, "O": 69.23, "Si": 4.92, "Ta": 20.62}, "how_its_cells_were_made": "The learned potential PET-MAD-S 1.6 cooled 6 melts of about 101 atoms (starting temperature 3900 to 4500 K) at 85 to 98 K/ps, with its pressure corrected to DFT's, to 45% of their starting temperature, and then to 300 K in a few ps. VASP, in r²SCAN+rVV10 without spin, then relaxed each glass's atoms and volume at 0 K. Springs kept the hot anions from pairing. So fast a quench leaves more disorder than a real glass has, and the composition may really crystallise or unmix.", "cell": "Number 5 of 6. One cell's values scatter about the glass's.", "atoms_in_the_cell": {"Bi": 5, "O": 70, "Si": 5, "Ta": 21}, "structure": {"method": "A learned potential's quench, last relaxed in r²SCAN+rVV10 by our DFT code.", "cubic_cell_side_angstrom": 11.356, "positions_angstrom": {"Bi": [[0.3, 7.85, 1.2], [1.94, 5.06, 2.21], [6.04, 9.43, 9.43], [8.23, 2.65, 1.36], [10.43, 5.6, 4.51]], "O": [[4.31, 1.48, 0.3], [6.1, 6.54, 5.05], [4.01, 3.26, 8.79], [8.12, 5.83, 3.49], [8.64, 0.69, 5.03], [8.54, 4.61, 0.86], [6.7, 6.5, 1.27], [10.45, 9.6, 0.04], [6.21, 0.37, 9.93], [8.36, 8.31, 1.9], [3.34, 10.3, 6.68], [7.17, 2.31, 7.19], [10.5, 10.27, 5.95], [9.58, 3.15, 5.91], [9.97, 1.71, 0.51], [3.47, 0.56, 2.68], [3.59, 5.62, 8.9], [7.14, 9.91, 3.77], [8.18, 8.35, 5.98], [6.17, 7.78, 7.93], [10.76, 4.01, 10.81], [10.6, 0.65, 3.0], [8.67, 5.81, 6.55], [3.17, 0.64, 9.4], [5.65, 5.92, 10.48], [3.36, 5.91, 3.63], [1.12, 8.93, 6.48], [8.58, 11.03, 1.32], [0.21, 9.75, 2.31], [4.31, 8.23, 10.34], [10.42, 6.23, 2.48], [8.16, 8.84, 9.72], [0.72, 0.54, 0.32], [2.96, 1.29, 5.68], [6.27, 8.94, 0.33], [1.91, 2.4, 7.45], [2.75, 8.26, 8.35], [6.49, 5.1, 7.69], [3.61, 3.97, 1.71], [5.84, 11.18, 1.71], [9.7, 9.57, 3.83], [11.1, 7.56, 4.79], [1.65, 10.63, 4.46], [2.53, 4.57, 6.61], [1.02, 8.02, 10.46], [6.08, 3.16, 10.06], [9.8, 7.04, 0.11], [1.81, 8.19, 3.44], [1.12, 4.44, 4.21], [8.97, 4.11, 8.63], [5.44, 2.29, 2.51], [1.71, 2.99, 10.06], [1.03, 3.1, 1.63], [9.36, 3.04, 3.18], [3.63, 3.28, 4.26], [7.18, 10.62, 6.74], [4.58, 7.89, 2.26], [3.4, 7.73, 5.85], [1.28, 5.64, 9.55], [7.1, 4.1, 5.22], [10.62, 9.43, 8.48], [0.23, 4.21, 7.87], [4.84, 0.95, 7.68], [4.29, 9.57, 4.19], [5.33, 0.66, 4.9], [3.19, 6.55, 0.33], [0.97, 11.22, 7.74], [5.72, 4.71, 3.12], [0.47, 2.08, 5.06], [10.09, 6.77, 8.91]], "Si": [[6.76, 5.27, 4.19], [4.76, 1.0, 1.77], [0.08, 9.98, 7.24], [4.56, 3.6, 2.95], [2.74, 8.78, 6.85]], "Ta": [[7.25, 9.84, 1.83], [2.09, 3.17, 5.4], [8.59, 6.36, 1.58], [5.12, 7.29, 0.56], [3.46, 11.19, 4.42], [2.68, 0.67, 7.61], [4.89, 1.59, 9.86], [5.38, 4.7, 9.17], [6.25, 0.83, 6.47], [2.6, 7.15, 9.92], [3.52, 7.71, 3.91], [10.56, 4.95, 9.21], [0.48, 2.48, 0.05], [7.11, 6.94, 6.62], [9.9, 8.4, 9.92], [2.19, 4.16, 8.51], [10.6, 11.17, 1.25], [10.07, 1.84, 4.41], [0.2, 9.3, 4.31], [8.42, 10.06, 5.12], [8.19, 3.89, 6.86]]}}, "density": {"method": "The volume that VASP's r²SCAN+rVV10 gave after the learned potential's quench.", "known_error": "It was 4% from the measured density (root mean square) in 45 oxide glasses and dense films.", "g_per_cm3": 6.92}, "thermal_conductivity": {"method": "Calculated by the harmonic theory of Allen and Feldman, in r²SCAN+rVV10 without spin, by our plane-wave PAW DFT code. That relaxed the cell's atoms again at its volume, to 0.003 eV/Å, and found its force constants by perturbation theory, at 500 eV and Γ. They were interpolated to 4×4×4 wavevectors, with the long-ranged forces of the Born charges. A mode's diffusivity sums its couplings to the others by the heat flux, and we gave that sum's delta function a Gaussian's standard deviation of 1.1 meV, which is four spacings of the lower half of the modes. The modes have Bose–Einstein statistics, and the structure is frozen at every temperature. Anharmonicity, the long free paths of sound waves, any electrons' heat and a film's interfaces are left out.", "known_error": "It usually reads low, and it failed its check on films. For about 55 bulk oxide glasses at room temperature, it gave a median 0.8 of the measured value, and 0.65 to 1.1 for eight in ten. About a quarter of those were measured as diffusivities, which we multiplied by our own heat capacities. For 19 oxide and nitride films the median was 0.8 too, but that range was 0.5 to 1.6, and it predicted the changes between one laboratory's films no better than assuming none. In–Zn and In–Ga–Zn oxides read 0.45 to 0.75, and no oxide of Hf or Zr could be checked. Other temperatures are nearly unchecked, and the cold values can be much lower still, as Si₃N₄'s was at 100 K.", "at_300_k_w_per_m_k": 0.644, "along_x_y_and_z_at_300_k_w_per_m_k": [0.607, 0.689, 0.635], "by_temperature_w_per_m_k": {"100 K": 0.346, "150 K": 0.459, "200 K": 0.54, "250 K": 0.599, "300 K": 0.644, "400 K": 0.702, "500 K": 0.737, "600 K": 0.759}}, "dielectric_response": {"method": "Perturbation theory in r²SCAN+rVV10 by our DFT code, on a shifted 2×2×2 mesh, with the ions' part from the harmonic modes at Γ. One soft mode can dominate that part in a cell.", "known_error": "These weren't themselves checked against measurements. In 356 oxide cells both constants were a median 2% above those of a method in VASP, whose static constant erred by about 25% against measured oxides. That one was 1.6 to 1.8 times too high for five of nine films with much La or Zr, and only 0.4 to 0.6 of the four highest measured constants, those of Nb₂O₅, SrTa₂O₆, LaLuO₃ and a bismuth borate.", "electronic_dielectric_constant": 4.05, "static_dielectric_constant": 15.2, "mean_born_charges_e": {"Bi": 4.16, "O": -2.38, "Si": 3.95, "Ta": 5.99}}, "run_times": ["r²SCAN+rVV10 relaxation, perturbation theory with a field and Allen–Feldman sums in our DFT code (101 atoms): 655 s on 16 vCPUs (AMD EPYC)."]}